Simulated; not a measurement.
{"property": "XPS core-level shifts at a defect", "host": "SiGe, ordered as zinc blende (the real alloy is random)", "formula": "SiGe", "space_group": "F-43m", "defect": "an interstitial W", "symbol": "W_i(0)", "charge": 0, "series": ["Core-level shifts of the host's atoms around an interstitial guest in SiGe, ordered as zinc blende (the real alloy is random)"], "method": "Every value is calculated by DFT, and not measured, in the plane-wave PAW program VASP 6.6.1. The cell has 216 sites, on a lattice from r²SCAN in our DFT code, with one mean-value k-point, a cutoff of 410 eV, a finer grid for the density than usual and the PAW files Ge_GW, Si_GW and W_sv. The Ge that gets a hole has Ge_d_GW instead, whose d shell is in the valence, both with the hole and without, but not in the relaxation or the table of atoms. The start is the lowest state of this charge in an earlier search of many sites, shapes and spins, in r²SCAN and HSE06. Its relaxation is in the meta-GGA r²SCAN, as a closed shell. That state's bonds, charges and core levels are used to choose at most three atoms, within 5.5 Å of the defect. On that structure, r²SCAN, the screened hybrid HSE06 and the GGA PBEsol give each one's binding energy as the difference of two total energies (ΔSCF), without and with a whole core hole. Its electron leaves the cell, the valence electrons relax, and the atoms and the other core electrons are held. The hole has no spin, and there is no spin–orbit coupling. Such an energy holds a constant of the PAW file, so only its shift is given, from a reference in the same supercell. Our own code aligns each cell with the perfect one by its far atoms' core levels, and takes out the potential of a charged defect's images, as Kumagai and Oba's point charges (Phys. Rev. B 89, 195205) in the crystal's calculated static permittivity. Bader charges are from critic2, with the smooth valence density summed in the whole density's basins, so they can differ from all-electron ones. The warm-ups start from neutral atoms' density, which in a charged cell draws a harmless warning from VASP's mixer (BRMIX).", "definitions": "A positive shift is to a higher binding energy. It's that between two peaks of one sample, with one Fermi level, in the limit of few defects. A defect that moves the Fermi level also moves all the peaks together, which isn't counted. A charged defect's own potential is counted, with no screening by free carriers or by a nearby defect of the other sign. The initial-state part is from the Kohn–Sham core level in the ground state, and the screening part is the rest, which is negative where the electrons screen the hole better than at the reference. The final state is the one that an SCF with a closed shell reached, and there are no satellites, widths or intensities. Few atoms lie beside a dilute defect, so a shift doesn't show that its peak could be seen. A small v is a vacancy.", "lab_check": "This method missed its lab check, whose mark was a mean miss of 25%. On 36 shifts of a host's atom with one or two known bonds changed, r²SCAN's mean miss was 0.63 eV, or 56% of the measured shifts' mean size (59% in HSE06 and 52% in PBEsol). Of the 34 that were measured at 0.3 eV or more, it gave 33 the right sign and 1 almost no shift, but it gave the smaller shift of Si–H in silicon the wrong sign. All are lines of O, C, Si, Ge or As, so no metal's line was checked, and none was measured at a lone defect in a bulk crystal. They are of the same bond at a surface, at an interface or in a film, where its strain, screening and charge differ. Our shift was too large in 13 of the 14 where our defect was charged (mostly O–H), and too small in 15 of the 22 where it was neutral. On 6 shifts between two forms of a guest, mostly in heavily doped or implanted samples, r²SCAN's mean miss was 2.55 eV (89%), with every sign right. Most of that miss is from two shifts in SiO₂ between forms of opposite charge, which it made about 2.5 times too large.", "known_error": "In our tests in r²SCAN, a cell about twice as large moved 35 shifts at 16 charged defects by a mean 0.02 eV (1.5% of their mean size) and at most 0.08, and 12 shifts at 6 neutral ones by a mean 0.04 eV (6%) and at most 0.15, at a deep defect in silicon. A cutoff of 600 eV with harder PAW files for the light elements moved 20 shifts by a mean 0.01 eV (0.7%). Like atoms' core levels in the perfect cells differ by up to 0.04 eV, and mostly by under 0.01, so a shift of under 0.1 eV means little. Searching 47 defects again, with three times the random moves, found a state that was over 0.1 eV lower at 5 of their 154 stable charges (3%), all in oxides.", "notes": ["W's own line isn't given, as this defect is the reference for W's other forms in this crystal.", "With one k-point, atoms that should be alike beside a deep defect in silicon can differ in their places and shifts, and the most shifted of them is the one given. This host's narrow gap probably gives it the same error.", "In our tests on a few gas molecules, the frozen core of this PAW file for Si made Si 2p shifts about 10% larger than all-electron ΔSCF's in PySCF with bonds to F or Cl, and about 20% with bonds to O."], "lines": [{"line": "Si 2p", "atom": "Si3", "which": "the Si whose bonds the defect changes most, or one of several such, which is on or near a site of its own, 2.5 Å from the nearest part of the defect", "neighbours_in_r²SCAN": "4 Ge at 2.39 to 2.45 Å and 1 W at 2.45 Å", "against": "the line of Si in the perfect crystal", "shift_eV": {"r²SCAN": 0.17, "HSE06": 0.18, "PBEsol": 0.13}, "agreement_between_methods": "The three methods agree on the sign. They span 0.05 eV, or 31% of their mean size.", "parts_in_r²SCAN_eV": {"initial_state": 0.21, "screening": -0.04}, "alignment_and_images_included_in_r²SCAN_eV": 0.05, "reference_sites_in_r²SCAN": [{"neighbours": "4 Ge at 2.40 Å", "Bader_charge_e": 0.35}]}, {"line": "Ge 2p", "atom": "Ge7", "which": "the Ge whose bonds the defect changes most, or one of several such, which is on or near a site of its own, 2.8 Å from the nearest part of the defect", "neighbours_in_r²SCAN": "4 Si at 2.38 to 2.45 Å and 1 W at 2.82 Å", "against": "the line of Ge in the perfect crystal", "shift_eV": {"r²SCAN": -0.04, "HSE06": -0.05, "PBEsol": -0.03}, "agreement_between_methods": "The three methods agree that it's within 0.1 eV of zero. They span 0.02 eV.", "parts_in_r²SCAN_eV": {"initial_state": 0.03, "screening": -0.07}, "alignment_and_images_included_in_r²SCAN_eV": 0.05, "reference_sites_in_r²SCAN": [{"neighbours": "4 Si at 2.40 Å", "Bader_charge_e": -0.35}]}], "structure_in_r²SCAN": {"shape": "One W lies between the sites, with 4 Si at 2.44 to 2.46 Å and 6 Ge at 2.82 to 2.83 Å.", "largest_force_eV_per_Å": 0.03, "triplet_above_the_closed_shell_at_this_structure_and_k_point_eV": 0.73, "nearest_and_most_shifted_atoms": {"columns": "atom, x, y and z (Å from the defect's middle), and initial-state shift (eV; Ge 2p and Si 2p) from its own site in the perfect crystal, or for one of the defect's own atoms from its reference. The initial-state shifts of Ge are rough here, with the d shell frozen, which has moved them by up to 0.6 eV, or more than their size", "rows": ["W1 0.000 0.000 0.000 –", "Si2 1.407 -1.406 1.408 +0.19", "Si3 -1.419 -1.410 -1.418 +0.21", "Si4 1.412 1.420 -1.420 +0.21", "Si5 -1.420 1.422 1.412 +0.21", "Ge6 2.824 0.006 -0.005 +0.02", "Ge7 -0.005 0.006 2.824 +0.02", "Ge8 -0.004 -2.824 -0.003 +0.02", "Ge9 -2.831 0.000 0.003 +0.02", "Ge10 0.003 -0.001 -2.831 +0.02", "Ge11 0.002 2.832 0.003 +0.02", "Si12 1.394 -4.153 -1.404 +0.05", "Si13 -1.405 -4.154 1.394 +0.05", "Si14 4.155 -1.391 -1.404 +0.05", "Si15 4.154 1.406 1.394 +0.05", "Si16 -1.404 -1.392 4.156 +0.05", "Si17 -1.401 1.402 -4.162 +0.05", "Si18 -4.162 1.402 -1.400 +0.05", "Si19 -1.400 4.164 -1.400 +0.05", "Si20 1.396 4.167 1.397 +0.05"]}, "primitive_cell_Å": ["2.7734 -2.7734 0.0000", "-2.7734 0.0000 -2.7734", "2.7734 2.7734 0.0000"], "supercell_matrix": [[3, 6, 3], [3, 0, 3], [3, 0, -3]], "nearest_image_Å": 16.6}, "run_times": ["r²SCAN relaxation in VASP, with core levels and a triplet's single point (217 atoms): 1,734 s on 16 vCPUs (Intel Xeon).", "r²SCAN relaxation of the perfect cell in VASP, with core levels (216 atoms): 697 s on 16 vCPUs (AMD EPYC).", "r²SCAN single point in VASP, and its Bader charges in critic2, 2 runs (216 to 217 atoms): 859 to 967 s each on 16 vCPUs (AMD EPYC).", "r²SCAN single points without a core hole and with each, in VASP, from a semilocal warm-up, 4 runs (216 to 217 atoms): 925 to 1,405 s each on 16 vCPUs (AMD EPYC, Intel Xeon).", "HSE06 single point without a core hole, in VASP, from a semilocal warm-up, 4 runs (216 to 217 atoms): 1,631 to 2,061 s each on 16 vCPUs (AMD EPYC, Intel Xeon).", "HSE06 single point with a core hole, in VASP, from a semilocal warm-up, 4 runs (216 to 217 atoms): 1,538 to 2,227 s each on 16 vCPUs (AMD EPYC).", "PBEsol single points without a core hole and with each, in VASP, from a semilocal warm-up, 4 runs (216 to 217 atoms): 280 to 669 s each on 16 vCPUs (AMD EPYC, Intel Xeon).", "PBEsol single point without a core hole, in VASP, from a semilocal warm-up (216 atoms): 227 s on 16 vCPUs (Intel Xeon)."]}